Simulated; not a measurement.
{"formula": "BaPbTc2O8", "space_group": "C2/m", "property": "magnetic ground state among collinear orders", "method": {"name": "r²SCAN", "program": "dft", "known_error": "On oxides and halides that come out as metals without a U in our tests, it told rightly whether a magnet has a net moment or is an antiferromagnet in 25 of 44, and gave moments to 32 of 38 that have no magnetic order. Its competing phases and elements may have used any of our builds. Put on one zero, their energies agreed within 0.13 meV per atom in nine of ten, but about one magnetic run in fifty ended in another state."}, "notes": ["The moments are spins alone, and a site's is that within a sphere whose radius is about 0.4 of its atom's shortest bond. That holds only a third to three quarters of a 4d or 5d ion's spin.", "A label such as O1 counts that element's sites, in the structure's order.", "The values with spin–orbit coupling rest on a further run, with no atom moved and the spins started along c. All the others leave it out.", "Without a U, r²SCAN can turn an insulating oxide or halide with moments into a metal.", "r²SCAN can give a metal moments that are too large, or that the real one lacks, and can choose the wrong order."], "caution": "Some of these results are doubtful; see the notes after them.", "values": {"magnetic_order": "antiferromagnetic", "kind_of_order_is_decided_in_this_method": true, "net_moment_μB_per_formula_unit": 0.0, "site_moments_μB": {"Tc": [0.41, -0.41], "O1": [0.09, -0.09], "O3": [0.04, -0.04]}, "with_spin_orbit": {"sizes_of_spin_moments_μB": {"Tc": 0.4}}, "without_it_on_the_same_k_points": {"sizes_of_spin_moments_μB": {"Tc": 0.41}}, "list_of_orders": [{"order": "the ground state's order (spins opposed in all of the Tc–Tc pairs at 4.14 Å, none at 4.63 Å, all at 4.74 Å and none at 6.02 Å)", "energy_meV_per_magnetic_atom": -4.0}, {"order": "spins opposed in all of the Tc–Tc pairs at 4.14 Å, none at 4.63 Å, none at 4.74 Å and all at 6.02 Å", "energy_meV_per_magnetic_atom": -2.2}, {"order": "spins opposed in all of the Tc–Tc pairs at 4.14 Å, all at 4.63 Å, none at 4.74 Å and none at 6.02 Å", "energy_meV_per_magnetic_atom": -1.3}, {"order": "spins opposed in all of the Tc–Tc pairs at 4.14 Å, all at 4.63 Å, all at 4.74 Å and all at 6.02 Å", "energy_meV_per_magnetic_atom": -0.8}, {"order": "parallel spins", "energy_meV_per_magnetic_atom": 0}]}, "structure": {"cell": {"a": 10.975, "b": 5.774, "c": 6.572, "beta": 110.23}, "sites": [["Ba", "2a", 0, 0, 0], ["Pb", "2d", 0, 0.5, 0.5], ["Tc", "4i", 0.2207, 0, 0.7032], ["O", "4i", 0.1642, 0, 0.4171], ["O", "4i", 0.3916, 0, 0.789], ["O", "8j", 0.1452, 0.2363, 0.7843]], "relaxed_in": "r²SCAN", "starting_structure": "a calculated one from the Alexandria database"}, "ground_state": {"method": "r²SCAN", "program": "dft", "energy_above_hull_meV_per_atom": 93}, "notes_on_the_results": {"notes": ["By their coarse meshes of k-points, the list's energies can be several meV off.", "Spins are opposed in all of the Tc–Tc pairs at 4.13 Å and in none at 4.65 Å. The spins form alternating (1 0 −1) layers, 3.2 Å apart.", "This is the lowest state found from 13 collinear starts. The list's distances and energies, per Tc, are from rougher runs with fewer k-points, on the structure relaxed from parallel spins. With the two compared states relaxed and with the full k-points, this state lies 4.1 meV per Tc below parallel spins. The list leaves out further states, from −0.2 up."]}}